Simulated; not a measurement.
{"formula": "C10H20CuN2O6", "space_group": "P2_1/c", "property": "Bader charges", "method": {"name": "r²SCAN+rVV10, with Bader's analysis of the density", "program": "our DFT code", "known_error": "In our tests on over 100 crystals, our DFT code's and VASP's mean charges of an element differed by 0.01 e in the median, and by about 0.3 e at most, in perchlorates, where our DFT code's match a calculation with all the electrons."}, "notes": ["Sites are numbered by element in the order of the structure's list, and are given only where an element's atoms differ by 0.05 e or more.", "A Bader charge is not an oxidation state: in a salt it's usually smaller, and in an alloy it also counts how the atoms share the space.", "Our own script averages the atoms' charges, and gives any maximum of the density on a bond between two like atoms of a non-metal or metalloid to those atoms.", "The remaining notes are on the crystal's structure and ground state.", "r²SCAN binds monovalent Cu in oxides too weakly against divalent Cu and the metal, by about 0.1 eV for each Cu atom in our test against measurement. So it makes Cu₂O unstable against CuO and Cu, though the real one is stable.", "Without a U, the gap in r²SCAN+rVV10 of a compound with moments on an open d shell can be several times too narrow.", "r²SCAN+rVV10 can choose the wrong magnetic order, or give one to a crystal that really has none."], "caution": "The crystal's structure or ground state is in some doubt; see the notes after the results.", "structure": {"cell": {"a": 12.295, "b": 6.042, "c": 10.117, "beta": 113.13}, "sites": [["N", "4e", 0.0766, 0.2238, 0.596], ["H", "4e", 0.016, 0.1284, 0.615], ["H", "4e", 0.1116, 0.1363, 0.5356], ["H", "4e", 0.1849, 0.1539, 0.8142], ["H", "4e", 0.19, 0.7046, 0.4692], ["H", "4e", 0.2776, 0.6911, 0.7096], ["H", "4e", 0.3063, 0.1994, 0.6617], ["H", "4e", 0.3575, 0.1622, 0.3289], ["H", "4e", 0.4106, 0.7408, 0.5801], ["H", "4e", 0.427, 0.0501, 0.0742], ["H", "4e", 0.4828, 0.5909, 0.7416], ["Cu", "2a", 0, 0, 0], ["C", "4e", 0.1302, 0.0099, 0.2913], ["C", "4e", 0.1703, 0.214, 0.2353], ["C", "4e", 0.2876, 0.1641, 0.2209], ["C", "4e", 0.292, 0.5532, 0.6469], ["C", "4e", 0.4106, 0.5855, 0.6355], ["O", "4e", 0.0527, 0.6136, 0.7007], ["O", "4e", 0.1777, 0.5309, 0.9233], ["O", "4e", 0.1989, 0.5518, 0.5075]], "relaxed_in": "r²SCAN+rVV10", "starting_structure": "a measured one from the Crystallography Open Database"}, "values": {"mean_charges_e": {"N": -1.13, "H": 0.17, "Cu": 1.17, "C": 0.51, "O": -1.24}, "charges_of_unlike_sites_e": {"H1": 0.42, "H2": 0.46, "H3": 0.1, "H4": 0.63, "H5": 0.0, "H6": 0.03, "H7": 0.02, "H8": 0.01, "H9": 0.01, "H10": 0.01, "C1": 1.7, "C2": 0.32, "C3": 0.02, "C4": 0.55, "C5": -0.02, "O1": -1.23, "O2": -1.29, "O3": -1.19}, "mean_basin_volumes_Å3": {"N": 12.4, "H": 5.9, "Cu": 9.9, "C": 7.2, "O": 16.0}}, "ground_state": {"method": "r²SCAN+rVV10", "program": "our DFT code", "energy_above_hull_meV_per_atom": 124, "magnetic_order": "ferromagnetic", "kind_of_order_is_decided_in_this_method": false}, "notes_on_the_results": {"notes": ["The basins leave out 7% of the cell, where the density is under 0.001 electrons per bohr³.", "The remaining notes are on the crystal's structure and ground state.", "Its volume ends 5% smaller than in the measured structure from which it began. The calculation leaves out thermal and zero-point expansion.", "The magnetic order is undecided, since the lowest states are too close to rank with confidence."]}, "run_times": {"this_property": ["Our DFT code, r²SCAN+rVV10 single point with Bader charges (78 atoms, 72 k-points, spin-polarised): 3.2 min on 16 vCPUs (Intel Xeon)."]}}